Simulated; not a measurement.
{"formula": "Cu2InCl6", "space_group": "C2/c", "property": "electric field gradients and quadrupole couplings", "method": {"name": "r²SCAN+U+rVV10 (U = 3 eV on Cu)", "program": "dft", "known_error": "In our tests on 74 crystals, none a known magnet or with a U, 83 quadrupole couplings lay typically 10% from the measured ones, but small ones can be far off, and in four salts with nearly degenerate d orbitals Fe's Mössbauer splittings were mostly 1.6 to 3 times too large."}, "notes": ["The gradients are for atoms at rest. Vzz is the tensor's principal value of largest size. A coupling is the size of eQVzz/h, for the isotope's tabulated quadrupole moment Q (Stone, IAEA, INDC(NDS)-0833, 2021). A site's number counts its element's sites in the structure's order.", "Spin–orbit coupling is left out, which can move the gradients at and beside In. In our tests it moved some heavy elements' by next to nothing, and Bi's in Bi₂Se₃ by over half.", "The gradients are those of the magnetic state, whose order, uneven filling of the orbitals or slight distortion can give a site a gradient or an asymmetry that the structure's symmetry forbids. Where it makes a site's atoms differ, the largest is given. An NQR line leaves out the hyperfine field of that order, which would split it.", "The remaining notes are on the crystal's structure and ground state.", "r²SCAN+U+rVV10 can choose the wrong magnetic order, or give one to a crystal that really has none."], "caution": "Some of these results are doubtful; see the notes after them.", "structure": {"cell": {"a": 12.131, "b": 11.336, "c": 6.216, "beta": 101.69}, "sites": [["Cu", "8f", 0.1249, 0.0786, 0.2518], ["In", "4e", 0, 0.4049, 0.25], ["Cl", "8f", 0.1204, 0.4278, 0.6297], ["Cl", "8f", 0.1307, 0.2616, 0.1301], ["Cl", "8f", 0.1187, 0.0966, 0.606]], "relaxed_in": "r²SCAN+U+rVV10 (U = 3 eV on Cu)", "starting_structure": "a calculated one from the Alexandria database"}, "values": {"sites": {"Cu": {"Vzz_1e21_V_per_m2": 3.67, "asymmetry": 0.13, "Vzz_axis": "at 88° to its shortest bond (to Cl)", "isotope": "63Cu", "quadrupole_coupling_size_MHz": 19.5, "highest_NQR_line_MHz": 9.8}, "In": {"Vzz_1e21_V_per_m2": 0.84, "asymmetry": 0.13, "isotope": "115In", "quadrupole_coupling_size_MHz": 15.6, "highest_NQR_line_MHz": 2.6}, "Cl1": {"Vzz_1e21_V_per_m2": -12.5, "asymmetry": 0.35, "isotope": "35Cl", "quadrupole_coupling_size_MHz": 24.8, "highest_NQR_line_MHz": 12.6}, "Cl2": {"Vzz_1e21_V_per_m2": -13.5, "asymmetry": 0.92, "isotope": "35Cl", "quadrupole_coupling_size_MHz": 26.8, "highest_NQR_line_MHz": 15.2}, "Cl3": {"Vzz_1e21_V_per_m2": 13.7, "asymmetry": 0.85, "isotope": "35Cl", "quadrupole_coupling_size_MHz": 27.1, "highest_NQR_line_MHz": 15.1}}}, "ground_state": {"method": "r²SCAN+U+rVV10", "program": "dft", "energy_above_hull_meV_per_atom": 62, "magnetic_order": "ferromagnetic", "kind_of_order_is_decided_in_this_method": false}, "notes_on_the_results": {"notes": ["Among the atoms of Cu, Vzz lies along 2 different directions.", "By Löwdin's projections, Cu's d orbitals hold 9.63 electrons, and dxy + dx²−y² − (dxz + dyz)/2 − dz² is +0.12, with z along the axis of Vzz. These counts move charge from anions to cations, so they compare only between sites with like neighbours, and to about 0.03 electron. A positive imbalance makes Vzz more positive, but uneven p orbitals, which aren't counted, often outweigh it.", "At In, Cl1, Cl2 and Cl3, a coarser mesh of k-points may change the gradient by up to a quarter, or by 0.04 × 10²¹ V/m² where it is small.", "Where the asymmetry is near 1, Vzz's sign and axis say little.", "The remaining notes are on the crystal's structure and ground state.", "The magnetic order is undecided, since the lowest states are too close to rank with confidence.", "The electrons with a U may settle in several states, and this is the lowest that a search found in this cell.", "The crystal comes out as a metal with its U, which suits insulators: a U favours moments, and an order of charges or orbitals that would open a gap can be missed."]}, "run_times": {"this_property": ["r²SCAN+U+rVV10 single point with electric field gradients, 2 runs (18 atoms, spin-polarised): 66 s (500 k-points) and 74 s (252 k-points) on 16 vCPUs.", "r²SCAN+U+rVV10 single point (18 atoms, 96 k-points, spin-polarised): 68 s on 16 vCPUs (Intel Xeon).", "Together these used 55 vCPU-minutes."]}}